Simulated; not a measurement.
{"material": "Ni(111) on TiO₂(110) (rutile structure)", "family": "metal films on oxides and halides", "design": {"metal": "Ni(111)", "substrate": "TiO2(110)"}, "interface": "Ni(111) on TiO₂(110) (rutile structure)", "metal_structure": "fcc", "model": "A clean film on a clean face, at 0 K. It is strained to a common cell with at least six of its atoms to a layer, and never to a smaller one or a multiple of that, even where the two lattices match, so it usually meets the face at many different sites. The work of adhesion is the work to part them, or twice the metal's surface energy if that is less. The contact angle follows from it by the Young–Dupré equation.", "method": "r²SCAN+rVV10 with PAW, in the DFT code. The film was then moved to slabs of six and of seven layers, relaxed beforehand in the face's smallest cell. The work to part is the mean on those two, and the DFT structure and the distances are on seven layers. The ceramic's surface energy is the mean for slabs of six and of seven layers, which give 0.87 and 0.96 J/m², by r²SCAN+rVV10, with its own PAW datasets and a smooth cutoff centred on 540 eV. Those two had every atom free, 0.05 eV of smearing and a dipole correction. Each material's crystal, the ceramic's surface energy, the metal's and an insulator's band edges were calculated once beforehand, and aren't among this design's timed runs. The crystals and edges are from the DFT code, and a surface energy whose method isn't given above is from the DFT code.", "check_against_measurements": {"summary": "The work of adhesion was compared with published wetting, mostly read at second hand (Harding 1970, Ogino 1973, Li 1992, Gladkikh 2015, and others). Nearly all is of liquid drops, whose works were divided by 0.78, the median ratio of the liquids' measured tensions to the calculated surface energies. On 46 pairs, changes were 0.73 J/m² off, against 0.84 for predicting none, but changes of substrate alone were no better than predicting none, and Fe, Co and Ni on silica came out about 1 J/m² too low. So the least change is supported only for a change of metal. A single contact angle, fitted to all pairs, does better, at 0.60. Pairs that reacted in the laboratory were left out, though some are allowed here, such as Ti on MgO. The angle was not scored, and the height and the barrier are unchecked. Three pairs that were found later, on Y₂O₃ and BaTiO₃, were missed by 0.4 to 0.6 J/m², and leave those figures nearly as they are. Only 16 of the listed crystals were compared, so the rest are unchecked, as are films of Sb, Bi and compounds.", "properties": {"work of adhesion": {"bar": "missed, with an error in a change of 0.73 J/m² where at most 0.45 was allowed, and 73% of signs right where 80% were needed", "least_change_taken_as_resolved": "0.8 J/m²"}}, "failed": {"a work of adhesion's change between two substrates": "an error in a change of 0.68 J/m², against a bar of 0.45 and 0.60 for predicting no change"}}, "warnings": ["The pair was screened for reactions by a potential with no spin, which can miss this metal's.", "There is no Hubbard U, and no spin unless the metal is a magnet, so electrons that pass to the oxide's cations are poorly described."], "caution": "Some of these results are doubtful; see the notes after them.", "work_of_adhesion_J_per_m2": 1.11, "work_to_part_J_per_m2": 1.11, "work_to_part_before_sides_relax_J_per_m2": null, "work_to_part_by_PET_MAD_J_per_m2": null, "given_back_as_sides_relax_J_per_m2": null, "contact_angle_degrees": 123, "metal_surface_energy_J_per_m2": 2.47, "ceramic_surface_energy_mean_of_both_faces_J_per_m2": 0.91, "first_layer_above_highest_ceramic_atom_angstrom": 1.68, "first_layer_to_nearest_ceramic_atom": {"Ni–O": {"least_angstrom": 1.86, "mean_angstrom": 2.6, "film_atoms": 11, "film_atoms_near_the_least": 4, "near_means_within_angstrom": 0.35}, "Ni–Ti": {"least_angstrom": 3.15, "mean_angstrom": 3.3, "film_atoms": 11, "film_atoms_near_the_least": 11, "near_means_within_angstrom": 0.35}}, "in_the_top_angstrom_of_a_cell_of_the_bare_face": "1 O", "area_angstrom2": 57.4, "film_principal_strains": [0.0281, -0.0245], "angle_as_laid_between_film_shortest_in_plane_bond_and_face_shortest_repeat_degrees": 13.7, "k_mesh": [4, 3, 1], "electron_barrier_with_HSE06_edges_eV": null, "ceramic_HSE06_gap_on_its_mesh_eV": 3.39, "barrier_range_over_the_middle_atoms_eV": null, "barrier_definition": "The bulk's HSE06 conduction edge, lined up on the electrostatic potential at the slab's middle atoms, less the slab's r²SCAN+rVV10 Fermi level. The range is the span of those atoms' line-ups. That span is between single sites of a thin, relaxed slab, and isn't the mean's error. In 173 test designs the innermost atoms alone moved the mean by at most about 0.25 eV.", "bulk_HSE06_and_r2SCAN_edges_seconds_on_16_CPUs": 7, "structure_relaxed_by_PET_MAD": {"cell_angstrom": [[-6.482, 0.0, 0.0], [0.0, -8.855, 0.0], [0.0, 0.0, 27.702]], "elements": ["O", "O", "O", "Ti", "Ti", "Ti", "Ti", "Ti", "Ti", "O", "O", "O", "O", "O", "O", "O", "O", "O", "O", "O", "O", "Ti", "Ti", "Ti", "Ti", "Ti", "Ti", "O", "O", "O", "O", "O", "O", "O", "O", "O", "O", "O", "O", "Ti", "Ti", "Ti", "Ti", "Ti", "Ti", "O", "O", "O", "O", "O", "O", "O", "O", "O", "Ni", "Ni", "Ni", "Ni", "Ni", "Ni", "Ni", "Ni", "Ni", "Ni", "Ni", "Ni", "Ni", "Ni", "Ni", "Ni", "Ni", "Ni", "Ni", "Ni", "Ni", "Ni", "Ni", "Ni", "Ni", "Ni", "Ni", "Ni", "Ni", "Ni", "Ni", "Ni", "Ni", "Ni", "Ni", "Ni", "Ni", "Ni", "Ni", "Ni", "Ni", "Ni", "Ni", "Ni"], "positions_angstrom": [[-3.239, -5.894, 5.5], [-3.239, -2.942, 5.5], [-3.239, -8.846, 5.5], [-6.48, -5.902, 6.844], [-6.48, -2.95, 6.844], [-6.48, -8.854, 6.844], [-3.239, -4.412, 6.58], [-3.239, -1.46, 6.58], [-3.239, -7.364, 6.58], [-5.279, -4.42, 6.556], [-5.279, -1.468, 6.556], [-5.279, -7.372, 6.556], [-1.199, -4.42, 6.554], [-1.199, -1.468, 6.554], [-1.199, -7.371, 6.554], [-3.239, -5.902, 8.021], [-3.239, -2.95, 8.021], [-3.239, -8.854, 8.021], [-6.482, -5.902, 8.69], [-6.482, -2.95, 8.69], [-6.482, -8.854, 8.69], [-3.241, -5.904, 9.963], [-3.241, -2.952, 9.963], [-3.241, 0.0, 9.963], [0.0, -4.428, 9.963], [0.0, -1.476, 9.963], [0.0, -7.38, 9.963], [-1.972, -4.428, 9.963], [-1.972, -1.476, 9.963], [-1.972, -7.38, 9.963], [-4.509, -4.428, 9.963], [-4.509, -1.476, 9.963], [-4.509, -7.38, 9.963], [-6.479, -5.905, 11.272], [-6.481, -2.953, 11.275], [-6.478, -8.854, 11.276], [-3.24, -5.905, 12.013], [-3.23, -2.969, 11.981], [-3.25, 0.024, 11.984], [-6.469, -5.902, 13.152], [-6.497, -2.95, 13.16], [-6.464, -8.854, 13.16], [-3.244, -4.421, 13.258], [-3.241, -1.479, 13.249], [-3.22, -7.392, 13.263], [-5.241, -4.427, 13.352], [-5.245, -1.472, 13.368], [-5.236, -7.375, 13.38], [-1.238, -4.432, 13.371], [-1.234, -1.476, 13.36], [-1.234, -7.375, 13.36], [-3.241, -5.89, 14.616], [-3.246, -2.942, 14.477], [-3.23, -8.867, 14.476], [-7.113, -8.336, 16.253], [-11.335, -7.584, 16.263], [-8.852, -6.686, 16.201], [-7.663, -10.747, 16.241], [-5.397, -9.972, 16.234], [-9.47, -9.129, 16.269], [-8.212, -13.143, 16.273], [-5.942, -12.374, 16.245], [-10.078, -11.592, 16.262], [-6.533, -14.79, 16.255], [-10.714, -14.052, 16.178], [-8.525, -8.099, 18.214], [-6.166, -7.312, 18.239], [-10.291, -6.52, 18.22], [-9.108, -10.527, 18.22], [-6.756, -9.724, 18.224], [-10.882, -8.93, 18.23], [-9.697, -12.964, 18.218], [-7.332, -12.137, 18.232], [-11.451, -11.337, 18.219], [-7.929, -14.557, 18.232], [-5.548, -13.752, 18.2], [-9.925, -7.888, 20.201], [-7.568, -7.083, 20.201], [-5.211, -6.278, 20.201], [-10.514, -10.304, 20.201], [-8.157, -9.498, 20.201], [-5.8, -8.694, 20.201], [-11.103, -12.719, 20.201], [-8.746, -11.914, 20.201], [-6.389, -11.109, 20.201], [-9.335, -14.329, 20.201], [-6.978, -13.524, 20.201], [-7.175, -8.425, 22.202], [-11.3, -7.62, 22.202], [-8.943, -6.815, 22.202], [-7.764, -10.84, 22.202], [-5.407, -10.035, 22.202], [-9.532, -9.23, 22.202], [-8.353, -13.255, 22.202], [-5.996, -12.45, 22.202], [-10.121, -11.645, 22.202], [-6.586, -14.866, 22.202], [-10.71, -14.06, 22.202]]}, "structure_relaxed_by_DFT": {"cell_angstrom": [[-6.482, 0.0, 0.0], [0.0, -8.855, 0.0], [0.0, 0.0, 40.84]], "elements": ["O", "O", "O", "Ti", "Ti", "Ti", "Ti", "Ti", "Ti", "O", "O", "O", "O", "O", "O", "O", "O", "O", "O", "O", "O", "Ti", "Ti", "Ti", "Ti", "Ti", "Ti", "O", "O", "O", "O", "O", "O", "O", "O", "O", "O", "O", "O", "Ti", "Ti", "Ti", "Ti", "Ti", "Ti", "O", "O", "O", "O", "O", "O", "O", "O", "O", "O", "O", "O", "Ti", "Ti", "Ti", "Ti", "Ti", "Ti", "O", "O", "O", "O", "O", "O", "O", "O", "O", "O", "O", "O", "Ti", "Ti", "Ti", "Ti", "Ti", "Ti", "O", "O", "O", "O", "O", "O", "O", "O", "O", "O", "O", "O", "Ti", "Ti", "Ti", "Ti", "Ti", "Ti", "O", "O", "O", "O", "O", "O", "O", "O", "O", "O", "O", "O", "Ti", "Ti", "Ti", "Ti", "Ti", "Ti", "O", "O", "O", "O", "O", "O", "O", "O", "O", "Ni", "Ni", "Ni", "Ni", "Ni", "Ni", "Ni", "Ni", "Ni", "Ni", "Ni", "Ni", "Ni", "Ni", "Ni", "Ni", "Ni", "Ni", "Ni", "Ni", "Ni", "Ni", "Ni", "Ni", "Ni", "Ni", "Ni", "Ni", "Ni", "Ni", "Ni", "Ni", "Ni", "Ni", "Ni", "Ni", "Ni", "Ni", "Ni", "Ni", "Ni", "Ni", "Ni", "Ni"], "positions_angstrom": [[-3.246, -5.92, 5.506], [-3.246, -2.968, 5.506], [-3.246, -0.016, 5.506], [-0.005, -5.92, 7.008], [-0.005, -2.968, 7.008], [-0.005, -0.016, 7.008], [-3.246, -4.444, 6.567], [-3.246, -1.492, 6.567], [-3.246, 1.46, 6.567], [-5.266, -4.444, 6.67], [-5.266, -1.492, 6.67], [-5.267, 1.46, 6.67], [-1.226, -4.444, 6.668], [-1.225, -1.492, 6.668], [-1.226, 1.46, 6.668], [-3.245, -5.92, 8.056], [-3.245, -2.968, 8.056], [-3.245, -0.016, 8.056], [-0.007, -5.919, 21.848], [-0.008, -2.968, 21.848], [-0.007, -0.014, 21.849], [-3.247, -5.919, 23.068], [-3.246, -2.967, 23.069], [-3.249, -0.015, 23.067], [-0.006, -4.447, 23.042], [-0.006, -1.491, 23.034], [-0.007, 1.464, 23.043], [-1.964, -4.445, 23.111], [-1.965, -1.488, 23.112], [-1.965, 1.461, 23.114], [-4.53, -4.443, 23.113], [-4.53, -1.493, 23.11], [-4.531, 1.464, 23.108], [-0.005, -5.92, 24.419], [-0.01, -2.961, 24.42], [-0.0, -0.02, 24.422], [-3.249, -5.92, 25.08], [-3.24, -2.975, 25.061], [-3.261, -0.005, 25.061], [-0.004, -5.918, 26.249], [-0.027, -2.969, 26.24], [0.005, -0.013, 26.242], [-3.265, -4.443, 26.344], [-3.253, -1.498, 26.359], [-3.232, 1.448, 26.345], [-5.248, -4.439, 26.466], [-5.252, -1.489, 26.523], [-5.242, 1.463, 26.505], [-1.254, -4.448, 26.494], [-1.249, -1.495, 26.513], [-1.249, 1.458, 26.469], [-3.249, -5.912, 27.675], [-3.245, -2.977, 27.557], [-3.246, -0.009, 27.553], [3.235, -5.92, 18.587], [3.235, -2.968, 18.586], [3.235, -0.016, 18.586], [-0.006, -5.919, 19.813], [-0.006, -2.968, 19.813], [-0.006, -0.015, 19.814], [3.235, -4.452, 19.812], [3.235, -1.501, 19.811], [3.235, 1.451, 19.811], [1.256, -4.444, 19.864], [1.256, -1.492, 19.864], [1.256, 1.46, 19.864], [-1.268, -4.444, 19.863], [-1.268, -1.491, 19.864], [-1.268, 1.46, 19.863], [3.235, -5.918, 21.135], [3.237, -2.968, 21.132], [3.234, -0.014, 21.132], [6.476, -5.92, 15.333], [6.476, -2.968, 15.333], [6.476, -0.016, 15.333], [3.235, -5.919, 16.507], [3.235, -2.967, 16.506], [3.235, -0.016, 16.506], [6.476, -4.443, 16.615], [6.476, -1.492, 16.616], [6.476, 1.46, 16.615], [4.51, -4.443, 16.6], [4.51, -1.491, 16.6], [4.51, 1.46, 16.6], [1.96, -4.443, 16.6], [1.961, -1.491, 16.6], [1.96, 1.46, 16.6], [6.476, -5.919, 17.881], [6.476, -2.967, 17.882], [6.476, -0.016, 17.882], [9.717, -5.922, 12.061], [9.717, -2.97, 12.061], [9.717, -0.018, 12.061], [6.476, -5.92, 13.42], [6.476, -2.968, 13.42], [6.476, -0.017, 13.42], [9.717, -4.451, 13.247], [9.717, -1.5, 13.247], [9.717, 1.452, 13.247], [7.737, -4.444, 13.34], [7.737, -1.493, 13.34], [7.737, 1.459, 13.34], [5.215, -4.444, 13.34], [5.215, -1.493, 13.34], [5.215, 1.459, 13.34], [9.717, -5.919, 14.614], [9.717, -2.967, 14.614], [9.717, -0.016, 14.614], [12.957, -5.92, 8.801], [12.957, -2.969, 8.801], [12.957, -0.017, 8.801], [9.716, -5.921, 9.88], [9.716, -2.969, 9.88], [9.716, -0.017, 9.88], [12.957, -4.444, 10.192], [12.957, -1.492, 10.192], [12.957, 1.46, 10.192], [11.003, -4.445, 10.053], [11.003, -1.493, 10.053], [11.003, 1.459, 10.053], [8.432, -4.445, 10.052], [8.432, -1.493, 10.052], [8.432, 1.459, 10.052], [12.958, -5.92, 11.365], [12.958, -2.968, 11.365], [12.958, -0.017, 11.365], [-7.123, -8.339, 29.384], [-11.33, -7.592, 29.366], [-8.868, -6.695, 29.32], [-7.678, -10.753, 29.337], [-5.399, -9.994, 29.328], [-9.483, -9.132, 29.375], [-8.231, -13.154, 29.376], [-5.949, -12.398, 29.383], [-10.076, -11.596, 29.37], [-6.535, -14.797, 29.398], [-10.704, -14.051, 29.3], [-8.525, -8.105, 31.339], [-6.161, -7.312, 31.362], [-10.29, -6.523, 31.34], [-9.115, -10.531, 31.339], [-6.755, -9.726, 31.331], [-10.881, -8.934, 31.346], [-9.708, -12.969, 31.337], [-7.343, -12.141, 31.344], [-11.458, -11.342, 31.342], [-7.934, -14.562, 31.358], [-5.554, -13.758, 31.337], [-9.92, -7.887, 33.337], [-7.563, -7.082, 33.337], [-5.206, -6.277, 33.337], [-10.51, -10.302, 33.337], [-8.153, -9.497, 33.337], [-5.796, -8.692, 33.337], [-11.099, -12.717, 33.337], [-8.742, -11.912, 33.337], [-6.385, -11.107, 33.337], [-9.331, -14.327, 33.337], [-6.974, -13.522, 33.337], [-7.17, -8.424, 35.338], [-11.295, -7.618, 35.338], [-8.938, -6.813, 35.338], [-7.76, -10.839, 35.338], [-5.403, -10.034, 35.338], [-9.528, -9.228, 35.338], [-8.349, -13.254, 35.338], [-5.992, -12.449, 35.338], [-10.117, -11.644, 35.338], [-6.581, -14.864, 35.338], [-10.706, -14.059, 35.338]]}, "notes_on_the_results": {"warnings": ["The energies of rutile's (110) slabs swing between odd and even numbers of layers. The work to part is 1.05 J/m² on six layers and 1.17 on seven, and thicker slabs weren't tried under this film."], "why_null": "work_to_part_before_sides_relax_J_per_m2, work_to_part_by_PET_MAD_J_per_m2 and given_back_as_sides_relax_J_per_m2 weren't calculated for the slabs that give the work to part. Values of electron_barrier_with_HSE06_edges_eV and barrier_range_over_the_middle_atoms_eV that aren't known to be sound are left out."}, "run_times": ["search of a film's placings with PET-MAD (98 atoms): 79 s on 16 vCPUs (AMD EPYC).", "r²SCAN+rVV10 relaxation of a slab, 5 runs (44 to 98 atoms): 26 to 809 s each on 16 vCPUs (AMD EPYC).", "r²SCAN+rVV10 relaxation of a joined cell, with spin, in the DFT code, 2 runs (152 to 170 atoms): 1,370 to 1,513 s each on 32 vCPUs (Intel Xeon).", "r²SCAN+rVV10 relaxation of a bare slab, 4 runs (108 to 126 atoms): 56 to 294 s each on 16 vCPUs (AMD EPYC, Intel Xeon).", "r²SCAN+rVV10 relaxation of a bare film, with spin, in the DFT code, 4 runs (44 atoms): 128 to 234 s each on 16 vCPUs (AMD EPYC, Intel Xeon)."]}